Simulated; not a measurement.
{"film": "Ir", "face": "Ir(111)", "precursor": "Ir(hfac)(CO)2", "co_reactants": ["HI", "H2"], "abbreviations": {"Hhfac": "hexafluoroacetylacetone (enol), C5H2O2F6", "hfac": "hexafluoroacetylacetonate, C5HO2F6"}, "about": "A calculated cycle of thermal atomic layer deposition (ALD), in growth on one face of the film itself, so it says nothing of nucleation on another material. Its values are calculated, and use a measurement only where they say so. The precursor and the process may never have been tried, and volatility wasn't calculated. * marks an adsorbed species, (g) a gas and (s) a solid. Formulas show which atoms are joined, and no multiple bonds.", "caveat": "In rev-vdW-DF2's tests of this slab with Cl, CO and an adatom, a finer k-mesh than the energies' moved an energy of adsorption by up to 0.02 eV (1.0%), a wider cell (where the site was the same) by 0.05 eV (2.3%), and more held layers by 0.06 eV (2.9%), where the percentages are of those energies' mean size.", "series": ["Thermal ALD on Ir(111) with HI and then H2, in which the metal's precursor changes", "Thermal ALD on Ir(111) from Ir(hfac)(CO)2, in which the co-reactant changes", "Thermal ALD from Ir(hfac)(CO)2 and HI and then H2, in which the film or its face changes"], "conditions": "Ir(hfac)(CO)2 at 10 Pa for 2 s, then HI at 100 Pa for 10 s, then H2 at 100 Pa for 10 s, each followed by 5 s in vacuum.", "method": {"slab": "The slab was cut from the crystal at rev-vdW-DF2's lattice (a = 3.859 Å), and is 11.1 Å thick, with its lowest 67% of atoms held.", "dft": "Plane-wave PAW DFT in our DFT code. Each adsorbed fragment and each step was calculated alone on a slab about 11 to 14 Å wide. Learned potentials proposed poses and paths, and rev-vdW-DF2 gave the structures and the adsorbates' harmonic vibrations. r²SCAN+rVV10, optB88-vdW and RPBE are single points on those. optB88-vdW is close kin to rev-vdW-DF2, so their agreement shows little. RPBE has no dispersion, and can leave a molecule unbound on those structures, which acts as a false barrier to its landing, so its kinetics means little for bulky precursors.", "network": "The steps were listed by rule: the loss of each ligand, the scissions of small fragments, chosen transfers of H and of ligands, and the ways to volatile products. A step outside that list may be faster. A metal complex or silane that any of our cycles doses is taken only in the pose in which it lands, even where a step makes it on the face. Some have a form that is lower by 0.2 to about 2 eV, so such a step can be far too slow. A larger ligand breaks down only by the one or two routes that a rough search with the learned potential PET-MAD found easiest, and takes H in one order. That choice matters: for one Ru precursor, adding other cycles' carbon fragments cut the growth 7 to 600 times, and the precursor's own deposition thousands of times.", "rates": "Harmonic transition-state theory, on the adsorbates' own modes less a saddle's lowest, with those under 50 cm⁻¹ raised to that, and ideal gases with their full entropy. There's no tunnelling, and equivalent paths count once. Diffusion and a molecule's landing in its adsorbed state are assumed to have no barrier. An atom joins or leaves a solid, with no barrier, as a bare adatom. On a flat face a lone one usually lies well above the solid, so the last ligand may leave more easily at a real step or island. A metal atom can also do so with one of the face's O, as at a kink, and in a further run with one halogen. Either can give etching, which may or may not be real. Where DFT's layers of a compound film's own elements, or of Al or Zn, gather into islands, atoms also pass straight between those and the solids, which can speed etching as well as growth, though a step's values are a lone adatom's. Other atoms first have to leave theirs.", "simulation": "Our own mean-field rate equations, with 15 sites a nm² and nothing fitted to measurements, ran from the clean face for up to 100 cycles. Residues can go on building up for thousands, so even a growth that isn't marked as still changing may later fall, or stop. By-products never return, one with a metal, Si or B but no C or H leaves no faster than its vapour pressure in that functional allows (where it isn't also a reactant, and the calculated solids and 100 Pa of O2 can make it up; RPBE's is often many powers of ten above the others', and can give false etching), and the face keeps its structure. In a cycle, residues stay on top and block the face, and a solid that their chemical potentials favour is only noted. The precursor was also run by itself, on the steps that all its cycles on this face share, and once more with its metal's carbides, nitrides, oxides and phosphides free to grow and one atomic layer of the film within reach. Any carbon of its own can also become graphite, with no barrier, in a third such run, and in no other. In those three its own O, and its N except on a nitride, are crowded as its other fragments are. No other solid has a surface of its own, so the model can miss the growth of an oxide that ends a real window. The cycles ended sooner only where they repeated exactly, or were very slow to integrate. Any others are marked as still changing if their deposit varied by over 5% plus 0.005 atoms a nm² in the last 30, unless they swing. A swing's mean can depend on the time steps. Bare foreign adatoms that are under 1e-20 a site name no solid, unless the face also holds islands of them, or bare carbon chains.", "crowding": "A fragment's binding weakens as in DFT's layers of it, or of one with the same two or more atoms other than H, and steeply beyond the densest, which a small cell can make too sharp for a large ligand. Any other, and NH3, is raised by the layer's spreading pressure times its van der Waals footprint, and if it's volatile by at most its binding. Any attraction in DFT's layers is left out, unless single atoms gather into islands. A gas with a calculated vapour pressure counts as volatile above 1e-4 Pa, a sharp switch that can itself start or stop the growth. Only this cycle's own layers lend their curves, so another cycle on this face may crowd the same fragment differently. A molecule that may lie on top of the layer takes almost no room, so one that evaporates slowly can pile up past a layer. A metal complex's saddle is raised as its reactants are, and any other by the mean of its two sides. There are no hydrogen bonds between unlike species, so NH3 and H2O are hindered too much. In 5678 of our rev-vdW-DF2 calculations of a fragment or a saddle in a layer of another, made after this rule was chosen, the mean rise was 0.52 eV, and 0.80 eV by this rule, whose mean error was 0.50 eV (77% of the rises' mean size). 40% of those layers were of O, CO, Cl or F, and 75% on pure metals. A full layer can jam, since a step's products need their whole size in it, which can give a false lack of growth. Growth can be very sensitive to those sizes: making one residue 7% smaller cut one cycle's a hundredfold, and giving fragments that differ only in H their own sizes, in place of one, moved some onsets by over 200 K, in several functionals alike. The model also assumes that H crowds only H, that bare metal atoms crowd only each other, that a co-reactant's own O, N, halogen, Si, B, Al or Zn species crowd only each other (but for O beside a halide or oxide precursor), and that all the rest crowd each other. In DFT's layers those groups do crowd each other. The assumption stands in for a real layer's defects and for reactions on top of it, so the groups' amounts can add up to more than a real face holds. One further run has a single group. Where a layer was calculated in two cells, and its lone fragment binds more strongly in the wider one than in the narrower, that gain is left out, as is any smaller repulsion."}, "checks_against_measurements": ["This model missed our pass mark against published processes (70% of each outcome right, and temperatures within 50 K, better than guessing their median and 75% in order). So did an earlier version, whose cases guided its changes. It ran at its own doses, on flat faces, and is fitted to no case, but wasn't built blind to any. Growth counted, self-limited or not, at any temperature that the paper tried, unless one foreign solid stayed favoured. The figures are rev-vdW-DF2's. Its new cases are too few for a pass. Of 6 processes that grew the metal, it grew it in 3, but all of those are just old cases with one more dose. In 6 that grew an oxide or a nitride, it grew no metal, but nothing else either. For 7 precursors, its temperatures of decomposition were a mean 219 K from the published ones (42% of the absolute temperature; +162 K with its sign), or 120 K (23%; +40 K) if their carbon can become graphite, against 85 K for guessing their median. Many of the published ones are only upper bounds, and one is disputed. On the old cases, which are no test of the changes, it grew the metal in 19 of the 24 that did (RPBE in 4, and rev-vdW-DF2 in 2 if every adsorbate crowds every other), and wrongly in 3 of the 11 that didn't. It was off by 78 K (16%; +58 K) in 18 lowest reported temperatures of growth, against 47 K for guessing, and by 267 K (50%; +255 K) in 8 of decomposition, or 126 K (24%; +37 K) with graphite, against 86 K. Temperatures outside 50 to 650 °C count as those ends, and without graphite 9 of the 15 precursors didn't decompose below 650 °C. Most of the processes that grew the metal burn the ligands of Ru, Rh or Ir, and none confirms the model's growth from a chloride, or of a silicide or an aluminide.", "Against the tabulated enthalpies of 26 whole reactions of 12 precursors (halides, carbonyls and RuO₄), for each molecule of precursor, the mean absolute error was 1.57 eV (47% of the mean size) in rev-vdW-DF2, 1.59 (47%) in r²SCAN+rVV10, 1.94 (57%) in optB88-vdW and 1.76 (52%) in RPBE. Every one was too far uphill in every method, so the methods' spread doesn't show this error. VASP repeated three of them in all but RPBE, and was a further 0.05 to 0.36 eV uphill (2% to 13% of the error). In rev-vdW-DF2, 93 differences between them of over 0.3 eV (5.1 on average) were 15% off, and 95% had the right sign. So rev-vdW-DF2 missed our pass mark (0.5 eV and 15%). For 3 that burn two precursors' ligands, the mean absolute error was 5.53 eV (8.9% of the mean size) in rev-vdW-DF2, 4.46 (7.1%) in r²SCAN+rVV10, 5.67 (9.1%) in optB88-vdW and 4.88 (7.8%) in RPBE. So rev-vdW-DF2 missed our pass mark (the same).", "Against 15 barriers of small molecules on Ru, Rh, Ir and NiAl, derived from measurements (three are those of functionals that match molecular beams, one of them RPBE), the mean absolute error was 0.41 eV (46% of the mean size) in rev-vdW-DF2, 0.50 (55%) in r²SCAN+rVV10, 0.35 (39%) in optB88-vdW and 0.16 (18%) in RPBE. On average rev-vdW-DF2 put the 7 from the gas 0.56 eV (77%) too low, the 5 splittings on the surface 0.29 eV (31%) too low and the 3 recombinations 0.28 eV (22%) too high. In rev-vdW-DF2, 29 differences between them of over 0.2 eV (0.87 on average) were 58% off, and 86% had the right sign. So rev-vdW-DF2 missed our pass mark (0.2 eV and 25%, with differences under 50% off and 85% right in sign). RPBE met it. Trends between faces are barely tested. No measured case had a halogen, a precursor or a large ligand, or was on Mo or a silicide.", "Against 9 binding energies of H, O and small molecules on Ru, Rh and Ir, derived from measurements, the mean absolute error was 0.33 eV (29% of the mean size) in rev-vdW-DF2, 0.49 (43%) in r²SCAN+rVV10, 0.33 (29%) in optB88-vdW and 0.29 (25%) in RPBE. In rev-vdW-DF2, all of them were too strong. RPBE's error is mostly that of NH₃ and two alkanes, which it binds too weakly or not at all. In rev-vdW-DF2, 7 differences between them of over 0.2 eV (0.61 on average) were 25% off, and 100% had the right sign. So rev-vdW-DF2 missed our pass mark (0.2 eV and 25%, with differences under 50% off and 85% right in sign). Trends between faces are barely tested. No measured case had a halogen, a precursor or a large ligand, or was on Mo or a compound."], "this_network": {"fragments": 67, "steps": {"with a saddle": 90, "with an estimated top": 3, "dropped, since a fragment of theirs falls apart by itself": 4}, "layers": 13}, "how_steps_are_given": "Each functional's list is the reaction energy and the barrier (electronic, in eV), and log10 of the rate constant per second at 200, 300 and 400 °C. All are for the bare face, and count from reactants that lie apart, so crowding changes them. A rate is the constant times each reactant's coverage, and a landing's is for one site at its dose's pressure. The bonds and the prefactor are rev-vdW-DF2's, and the prefactor goes with the electronic barrier at 300 °C. The lists of fastest steps rank only scissions, chosen transfers and desorption, and not additions or most other reverse steps, which may be faster.", "cycle": {"simulation": "rev-vdW-DF2's at 300 °C", "outcome": "self-limited growth, with solid C favoured", "its last cycle's balance for each Ir atom, to two figures, without traces but with side reactions, which an endless supply of gas can make huge": "Ir(hfac)(CO)2(g) + 97000 HI(g) → Ir(s) + 2 CF3CHO(g) + 2 CO(g) + 48000 H2(g) + 48000 I2(g) + 0.99 CH4(g) + 0.55 I(g)", "doubt": "For its gases to leave at 300 °C, the model's crowding has to weaken their binding: I2's by at least 2.0 eV and I's by at least 1.4 eV. On a real face they may stay, or react in another way.", "route": "One closed route along that cycle's net flows, for one unit of Ir. Others run beside it, so its net reaction needn't be the balance. On balance this route takes up no HI.", "net": {"reaction": "Ir(hfac)(CO)2(g) + 5/2 H2(g) → Ir(s) + 2 CF3CHO(g) + 2 CO(g) + CH4(g)", "electronic energy, and free energy at 200, 300 and 400 °C with each gas at 1 bar, in eV": {"rev-vdW-DF2": [0.93, -0.5, -0.83, -1.15], "r²SCAN+rVV10": [0.97, -0.47, -0.8, -1.12], "optB88-vdW": [1.0, -0.43, -0.76, -1.08], "RPBE": [0.49, -0.94, -1.27, -1.59]}, "agreement": "The functionals agree on the sign at 300 °C, where they differ by up to 0.51 eV, or 56% of its mean size.", "by_other_methods": {"about": "Enthalpy at 298 K, partly from measurement. The gases and the solid's free atoms are in each method, in Gaussians, with rev-vdW-DF2's vibrations. The atoms condense by their elements' measured enthalpies of sublimation (CRC Handbook, 2000), and a compound forms from its elements in rev-vdW-DF2. It has no spin–orbit coupling, whose lowering of a heavy atom would put deposition further downhill. No rate or simulation uses it. Against the tabulated enthalpies of 12 reductions of gaseous halides and oxides by H₂, the mean absolute error was 0.46 eV (20% of the mean size) in ωB97M-V, 0.55 (23%) in ωB97M(2) and 0.35 (15%) in CCSD(T). So ωB97M-V missed our pass mark (0.5 eV and 15%). On the 26 reactions by which the slabs' methods were checked, the mean absolute error was 0.72 eV (21% of the mean size) in ωB97M-V, 0.85 (25%) in ωB97M(2) and 0.32 (9.4%) in CCSD(T). On the 3 that burn ligands, the mean absolute error was 1.68 eV (2.7% of the mean size) in ωB97M-V, 1.68 (2.7%) in ωB97M(2) and 0.32 (2.1%) in CCSD(T) (on the 1 that gave a value). No scored case had Rh or Ir.", "enthalpy_at_25_°C_eV": {"CCSD(T)": 0.51, "ωB97M-V": 0.21, "ωB97M(2)": 0.95}}}, "doses": [{"dose": "Ir(hfac)(CO)2", "sum": "Ir(hfac)(CO)2(g) → Ir(s) + CC(CF3)O* + CF3CHO(g) + 2 CO(g)", "steps": [{"step": "Ir(hfac)(CO)2(g) → Ir(hfac)(CO)2*", "rev-vdW-DF2": [-2.85, 0.0, 3.6, 3.5, 3.5], "r²SCAN+rVV10": [-3.62, 0.0, 3.6, 3.5, 3.5], "optB88-vdW": [-2.84, 0.0, 3.6, 3.5, 3.5], "RPBE": [-0.07, 0.0, -2.3, -2.4, -2.4]}, {"step": "Ir(hfac)(CO)2* → Ir(hfac)(CO)* + CO*", "rev-vdW-DF2": [-0.17, 0.32, 9.6, 10.3, 10.7], "r²SCAN+rVV10": [-0.23, 0.28, 10.1, 10.6, 11.0], "optB88-vdW": [-0.2, 0.3, 9.8, 10.4, 10.8], "RPBE": [-0.38, 0.22, 10.6, 11.1, 11.4], "bonds_at_the_saddle": "Ir–C 2.92 Å", "log10_prefactor": 13.1}, {"step": "Ir(hfac)(CO)* → Ir(CO)* + hfac*", "note": "Its top is the highest of several saddles.", "rev-vdW-DF2": [0.27, 0.68, 5.7, 6.9, 7.8], "r²SCAN+rVV10": [0.24, 0.67, 5.9, 7.1, 7.9], "optB88-vdW": [0.35, 0.74, 5.1, 6.4, 7.4], "RPBE": [0.34, 0.74, 5.1, 6.4, 7.4], "bonds_at_the_saddle": "Ir–O 3.19 Å", "log10_prefactor": 13.0}, {"step": "hfac* → CHC(CF3)O* + CF3CO*", "rev-vdW-DF2": [-0.39, 0.44, 8.8, 9.6, 10.2], "r²SCAN+rVV10": [-0.33, 0.55, 7.6, 8.6, 9.3], "optB88-vdW": [-0.39, 0.38, 9.4, 10.1, 10.6], "RPBE": [-1.02, 0.1, 12.4, 12.6, 12.7], "bonds_at_the_saddle": "C–C 2.14 Å", "log10_prefactor": 13.5}, {"step": "CHC(CF3)O* → CC(CF3)O* + H*", "rev-vdW-DF2": [0.11, 0.6, 8.2, 9.1, 9.7], "r²SCAN+rVV10": [-0.02, 0.49, 9.4, 10.1, 10.5], "optB88-vdW": [0.19, 0.71, 7.1, 8.2, 8.9], "RPBE": [0.34, 0.85, 5.6, 6.9, 7.9], "bonds_at_the_saddle": "C–H 1.54 Å", "log10_prefactor": 14.4}, {"step": "CF3CO* + H* → CF3CHO*", "rev-vdW-DF2": [0.53, 0.71, 3.9, 5.3, 6.2], "r²SCAN+rVV10": [0.58, 0.8, 3.0, 4.5, 5.6], "optB88-vdW": [0.51, 0.72, 3.8, 5.2, 6.2], "RPBE": [0.7, 0.79, 3.2, 4.6, 5.7], "bonds_at_the_saddle": "C–H 1.20 Å", "log10_prefactor": 11.6}, {"step": "CF3CHO* → CF3CHO(g)", "rev-vdW-DF2": [1.14, 1.14, 7.0, 9.0, 10.3], "r²SCAN+rVV10": [1.5, 1.5, 3.2, 5.8, 7.6], "optB88-vdW": [1.15, 1.15, 6.9, 8.9, 10.2], "RPBE": [0.02, 0.02, 13.0, 13.1, 13.1], "log10_prefactor": 19.0}, {"step": "Ir(CO)* → Ir* + CO*", "rev-vdW-DF2": [0.11, 0.48, 7.4, 8.2, 8.8], "r²SCAN+rVV10": [0.08, 0.45, 7.6, 8.4, 9.0], "optB88-vdW": [0.12, 0.52, 6.9, 7.9, 8.5], "RPBE": [0.26, 0.73, 4.7, 6.0, 7.0], "bonds_at_the_saddle": "Ir–C 2.27 Å", "log10_prefactor": 12.4}, {"step": "CO* → CO(g)", "times": "2", "rev-vdW-DF2": [2.18, 2.18, -6.5, -2.7, 0.0], "r²SCAN+rVV10": [2.43, 2.43, -9.2, -4.8, -1.8], "optB88-vdW": [2.13, 2.13, -6.0, -2.3, 0.4], "RPBE": [1.8, 1.8, -2.5, 0.7, 2.9], "log10_prefactor": 16.5}, {"step": "Ir* → Ir(s)", "reaction_energy_eV": {"rev-vdW-DF2": -1.83, "r²SCAN+rVV10": -1.93, "optB88-vdW": -1.73, "RPBE": -1.72}}]}, {"dose": "HI", "sum": "CC(CF3)O* + HI(g) → CF3CHO(g) + C* + I*", "steps": [{"step": "CC(CF3)O* → CF3CO* + C*", "rev-vdW-DF2": [-0.12, 0.64, 6.4, 7.6, 8.4], "r²SCAN+rVV10": [-0.22, 0.62, 6.6, 7.8, 8.6], "optB88-vdW": [-0.13, 0.65, 6.3, 7.5, 8.4], "RPBE": [-0.18, 0.63, 6.5, 7.7, 8.5], "bonds_at_the_saddle": "C–C 2.04 Å", "log10_prefactor": 13.3}, {"step": "HI(g) → HI*", "rev-vdW-DF2": [-0.71, 0.0, 4.9, 4.8, 4.8], "r²SCAN+rVV10": [-0.86, 0.0, 4.9, 4.8, 4.8], "optB88-vdW": [-0.7, 0.0, 4.9, 4.8, 4.8], "RPBE": [-0.08, 0.0, 3.7, 3.7, 3.8]}, {"step": "HI* → H* + I*, with no saddle by assumption", "note": "Many starts of HI* fell apart as they relaxed on the learned potential PET-MAD, so the simulation lets it split and rejoin with no saddle, beside any path that has one. DFT didn't test that.", "reaction_energy_eV": {"rev-vdW-DF2": -1.79, "r²SCAN+rVV10": -2.01, "optB88-vdW": -1.71, "RPBE": -1.63}}, {"step": "CF3CO* + H* → CF3CHO*", "values": "as above"}, {"step": "CF3CHO* → CF3CHO(g)", "values": "as above"}]}, {"dose": "H2", "sum": "5/2 H2(g) + C* + I* → CH4(g) + HI(g)", "steps": [{"step": "H2(g) → H2*", "times": "5/2", "rev-vdW-DF2": [-0.05, 0.0, 5.8, 5.7, 5.7], "r²SCAN+rVV10": [-0.06, 0.0, 5.8, 5.7, 5.7], "optB88-vdW": [-0.06, 0.0, 5.8, 5.7, 5.7], "RPBE": [0.02, 0.02, 5.8, 5.7, 5.7]}, {"step": "H2* → 2 H*", "times": "5/2", "rev-vdW-DF2": [-0.96, 0.06, 10.7, 10.8, 10.9], "r²SCAN+rVV10": [-1.18, 0.0, 11.3, 11.3, 11.3], "optB88-vdW": [-0.88, 0.07, 10.6, 10.7, 10.8], "RPBE": [-0.77, 0.16, 9.6, 9.9, 10.1], "bonds_at_the_saddle": "H–H 0.76 Å", "log10_prefactor": 11.3}, {"step": "C* + H* → CH*", "rev-vdW-DF2": [-0.47, 0.63, 6.5, 7.6, 8.4], "r²SCAN+rVV10": [-0.37, 0.68, 6.0, 7.2, 8.1], "optB88-vdW": [-0.5, 0.66, 6.2, 7.3, 8.2], "RPBE": [-0.54, 0.62, 6.6, 7.7, 8.5], "bonds_at_the_saddle": "C–H 1.53 Å", "log10_prefactor": 13.2}, {"step": "CH* + H* → CH2*", "rev-vdW-DF2": [0.74, 0.82, 3.5, 5.1, 6.3], "r²SCAN+rVV10": [0.85, 0.91, 2.5, 4.3, 5.6], "optB88-vdW": [0.67, 0.78, 3.9, 5.5, 6.5], "RPBE": [0.67, 0.77, 4.0, 5.5, 6.6], "bonds_at_the_saddle": "C–H 1.13 Å", "log10_prefactor": 12.3}, {"step": "CH2* + H* → CH3*", "rev-vdW-DF2": [0.09, 0.4, 8.4, 9.2, 9.7], "r²SCAN+rVV10": [0.17, 0.41, 8.4, 9.1, 9.7], "optB88-vdW": [0.0, 0.43, 8.1, 8.9, 9.5], "RPBE": [-0.06, 0.39, 8.6, 9.3, 9.8], "bonds_at_the_saddle": "C–H 1.51 Å", "log10_prefactor": 12.7}, {"step": "CH3* + H* → CH4*", "rev-vdW-DF2": [0.13, 0.71, 5.5, 6.8, 7.7], "r²SCAN+rVV10": [0.25, 0.75, 5.1, 6.5, 7.4], "optB88-vdW": [0.08, 0.77, 4.9, 6.3, 7.3], "RPBE": [-0.22, 0.69, 5.7, 7.0, 7.9], "bonds_at_the_saddle": "C–H 1.51 Å", "log10_prefactor": 13.0}, {"step": "CH4* → CH4(g)", "rev-vdW-DF2": [0.14, 0.14, 11.4, 11.5, 11.5], "r²SCAN+rVV10": [0.19, 0.19, 10.9, 11.0, 11.1], "optB88-vdW": [0.18, 0.18, 11.0, 11.1, 11.2], "RPBE": [-0.09, 0.0, 13.0, 13.1, 13.1], "log10_prefactor": 12.7}, {"step": "H* + I* → HI*, with no saddle by assumption", "note": "Many starts of HI* fell apart as they relaxed on the learned potential PET-MAD, so the simulation lets it split and rejoin with no saddle, beside any path that has one. DFT didn't test that.", "reaction_energy_eV": {"rev-vdW-DF2": 1.79, "r²SCAN+rVV10": 2.01, "optB88-vdW": 1.71, "RPBE": 1.63}}, {"step": "HI* → HI(g)", "rev-vdW-DF2": [0.71, 0.71, 7.5, 8.7, 9.5], "r²SCAN+rVV10": [0.86, 0.86, 5.9, 7.3, 8.3], "optB88-vdW": [0.7, 0.7, 7.6, 8.8, 9.5], "RPBE": [0.08, 0.08, 13.0, 13.1, 13.1], "log10_prefactor": 14.9}]}]}, "competing_reactions": {"fastest_steps_of_each_reactant_and_ligand": {"Ir(hfac)(CO)2*": [{"step": "Ir(hfac)(CO)2* → Ir(hfac)(CO)* + CO*", "values": "as above"}, {"step": "Ir(hfac)(CO)2* → Ir(CO)2* + hfac*", "note": "Its top is the highest of several saddles.", "rev-vdW-DF2": [0.14, 0.85, 4.2, 5.8, 6.9], "r²SCAN+rVV10": [0.12, 0.81, 4.6, 6.1, 7.2], "optB88-vdW": [0.18, 0.87, 3.9, 5.6, 6.7], "RPBE": [-0.08, 0.88, 3.9, 5.5, 6.7], "bonds_at_the_saddle": "Ir–O 2.31 Å", "log10_prefactor": 13.3}, {"step": "Ir(hfac)(CO)2* → Ir(CF3C(O)CC(CF3)O)(CO)2* + H*", "rev-vdW-DF2": [-0.1, 1.06, 3.5, 5.3, 6.6], "r²SCAN+rVV10": [-0.16, 1.05, 3.7, 5.4, 6.7], "optB88-vdW": [0.01, 1.18, 2.2, 4.2, 5.6], "RPBE": [-0.15, 1.0, 4.1, 5.8, 7.0], "bonds_at_the_saddle": "C–H 1.47 Å", "log10_prefactor": 14.6}, {"step": "Ir(hfac)(CO)2* → Ir(hfac)(CO)2(g)", "rev-vdW-DF2": [2.85, 2.85, -10.7, -5.4, -1.8], "r²SCAN+rVV10": [3.62, 3.62, -18.9, -12.2, -7.5], "optB88-vdW": [2.84, 2.84, -10.7, -5.4, -1.7], "RPBE": [0.07, 0.07, 13.0, 13.1, 13.1], "log10_prefactor": 19.6}], "HI*": [{"step": "HI* → H* + I*, with no saddle by assumption", "values": "as above"}, {"step": "hfac* + HI* → Hhfac* + I*", "rev-vdW-DF2": [-1.82, 0.01, 11.8, 11.8, 11.8], "r²SCAN+rVV10": [-1.98, 0.11, 10.7, 10.9, 11.1], "optB88-vdW": [-1.73, 0.0, 12.4, 12.3, 12.2], "RPBE": [-1.71, 0.0, 12.9, 12.7, 12.6], "bonds_at_the_saddle": "I–H 1.70 Å, O–H 2.01 Å", "log10_prefactor": 11.9}, {"step": "HI* → HI(g)", "values": "as above"}], "H2*": [{"step": "H2* → H2(g)", "rev-vdW-DF2": [0.05, 0.05, 11.1, 11.0, 11.0], "r²SCAN+rVV10": [0.06, 0.06, 11.0, 10.9, 10.9], "optB88-vdW": [0.06, 0.06, 11.0, 10.9, 10.9], "RPBE": [-0.02, 0.0, 11.8, 11.6, 11.5], "log10_prefactor": 11.4}, {"step": "H2* → 2 H*", "values": "as above"}], "CO*": [{"step": "CO* → CO(g)", "values": "as above"}, {"step": "CO* → C* + O*", "rev-vdW-DF2": [1.25, 3.12, -20.5, -14.8, -10.8], "r²SCAN+rVV10": [1.18, 3.24, -21.8, -15.9, -11.8], "optB88-vdW": [1.36, 3.23, -21.7, -15.8, -11.7], "RPBE": [1.66, 3.49, -24.5, -18.1, -13.6], "bonds_at_the_saddle": "C–O 1.82 Å", "log10_prefactor": 12.6}], "hfac*": [{"step": "hfac* + HI* → Hhfac* + I*", "values": "as above"}, {"step": "hfac* → CHC(CF3)O* + CF3CO*", "values": "as above"}, {"step": "hfac* → CF3C(O)CC(CF3)O* + H*", "rev-vdW-DF2": [-0.09, 0.68, 7.6, 8.6, 9.4], "r²SCAN+rVV10": [-0.07, 0.7, 7.4, 8.5, 9.3], "optB88-vdW": [-0.1, 0.78, 6.6, 7.8, 8.6], "RPBE": [-0.44, 0.65, 7.9, 8.9, 9.6], "bonds_at_the_saddle": "C–H 1.54 Å", "log10_prefactor": 14.6}]}, "the_precursor_alone": {"about": "One dose and purge of the precursor on the clean face at 400 °C, in rev-vdW-DF2's simulation.", "gases_given_off_less_taken_up_per_nm2": {"CO(g)": 6.2, "Ir(hfac)(CO)2(g)": -3.1, "CF3CHO(g)": 2.1, "H2(g)": 0.48, "CO2(g)": 0.32, "HF(g)": 0.11, "O2(g)": 0.1}, "left_on_each_nm2": {"CF*": 4.5, "CF3C(O)CC(CF3)O*": 1.1, "O*": 0.77, "CC(CF3)O*": 0.41, "CF3CO*": 0.15}, "one_of_its_routes": "Ir(hfac)(CO)2(g) → Ir(s) + CF3C(O)CC(CF3)O* + 2 CO(g) + 1/2 H2(g)", "steps": [{"step": "Ir(hfac)(CO)2(g) → Ir(hfac)(CO)2*", "values": "as above"}, {"step": "Ir(hfac)(CO)2* → Ir(hfac)(CO)* + CO*", "values": "as above"}, {"step": "Ir(hfac)(CO)* → Ir(CO)* + hfac*", "values": "as above"}, {"step": "hfac* → CF3C(O)CC(CF3)O* + H*", "values": "as above"}, {"step": "Ir(CO)* → Ir* + CO*", "values": "as above"}, {"step": "CO* → CO(g)", "times": "2", "values": "as above"}, {"step": "2 H* → H2*", "times": "1/2", "rev-vdW-DF2": [0.96, 1.01, 4.0, 6.0, 7.3], "r²SCAN+rVV10": [1.18, 1.19, 2.2, 4.4, 6.0], "optB88-vdW": [0.88, 0.95, 4.7, 6.5, 7.8], "RPBE": [0.77, 0.93, 4.9, 6.7, 7.9], "bonds_at_the_saddle": "H–H 0.76 Å", "log10_prefactor": 14.9}, {"step": "H2* → H2(g)", "times": "1/2", "values": "as above"}, {"step": "Ir* → Ir(s)", "values": "as above"}]}, "by_thermodynamics": {"about": "Each reactant's most favourable overall reaction by itself or with the film, whatever its rate, among the calculated solids and this network's gases, by rev-vdW-DF2's free energy at 300 °C.", "Ir(hfac)(CO)2": {"reaction": "Ir(hfac)(CO)2(g) → 5/6 IrF6(s) + 1/6 Ir(s) + 5 C(s) + 2 CO2(g) + HF(g)", "electronic energy, and free energy at 200, 300 and 400 °C with each gas at 1 bar, in eV": {"rev-vdW-DF2": [-0.59, -1.8, -2.03, -2.26], "r²SCAN+rVV10": [-0.62, -1.82, -2.05, -2.28], "optB88-vdW": [-0.9, -2.1, -2.33, -2.56], "RPBE": [0.02, -1.19, -1.42, -1.65]}, "agreement": "The functionals agree on the sign at 300 °C, where they differ by up to 0.91 eV, or 46% of its mean size."}, "HI": "none", "H2": "none"}, "decomposition_in_the_gas": {"method": "Single points in Gaussian bases in our DFT code, on PBE0-D3(BJ) structures, for the single steps that a search with the learned potential OrbMol-v2 found likeliest. Saddles have transition-state theory's rates, and bonds that break without one a ceiling, from rejoining at every collision. The rates are for 10 Pa of the vapour in 100 Pa of N2, and are forward ones alone, so less is lost where the products rejoin. Surfaces, chains and routes of several steps aren't counted, and can be far faster. Against 5 measured rates of silanes' and aluminium alkyls' eliminations at high pressure, the rates were off by a mean factor of 18.1 in ωB97M-V, 19.8 in PBE0-D3(BJ) and 86.0 in r²SCAN-D4. As free-energy barriers, in ωB97M-V, 8 differences between them of over 0.2 eV (0.68 on average) were 29% off, and 100% had the right sign. So ωB97M-V missed our pass mark (tenfold, with differences under 50% off and 85% right in sign). No transition metal's rate was checked, nor the slowing at low pressure. These rates aren't in the simulation.", "Ir(hfac)(CO)2": {"fastest_at_400_°C": "Ir(hfac)(CO)2 → Ir(hfac)(CO) + CO", "log10 of a ceiling on the calculated channels' forward rate per second at 200, 300 and 400 °C": {"ωB97M-V": [-11.9, -6.6, -2.9], "PBE0-D3(BJ)": [-14.6, -9.0, -4.9], "r²SCAN-D4": [-12.3, -7.7, -4.5], "ωB97M(2)": [-13.8, -8.2, -4.3], "CCSD(T)": [-13.0, -7.5, -3.6]}}, "HI": {"fastest_at_400_°C": "HI → H + I", "log10 of a ceiling on the calculated channels' forward rate per second at 200, 300 and 400 °C": {"ωB97M-V": [-24.1, -18.8, -15.0], "PBE0-D3(BJ)": [-24.3, -18.9, -15.1], "r²SCAN-D4": [-24.6, -19.2, -15.3], "ωB97M(2)": [-24.9, -19.4, -15.6], "CCSD(T)": [-25.1, -19.6, -15.7]}}, "H2": {"fastest_at_400_°C": "H2 → 2 H", "log10 of a ceiling on the calculated channels' forward rate per second at 200, 300 and 400 °C": {"ωB97M-V": [-39.8, -31.6, -25.8], "PBE0-D3(BJ)": [-38.0, -30.1, -24.5], "r²SCAN-D4": [-39.4, -31.3, -25.6], "ωB97M(2)": [-39.8, -31.6, -25.8], "CCSD(T)": [-40.2, -31.9, -26.1]}}}}, "simulated_growth": {"about": "Simulated every 25 °C. Growth is the metal's atoms a nm² in the last cycle, and counts from 0.15. It's unlimited, as in chemical vapour deposition, if it's over 30 or if a dose of the precursor by itself still deposits over a quarter as much after 200 to 1,900 s of it, on the shared steps, which lack any traps or routes that this cycle's add. That deposit may then still be changing, by tenfold or more. What one reactant deposits otherwise is named at about that share, and etching is a net loss of the metal. Such rates assume an endless supply of gas. Self-limited growth needn't be saturated, since the cycle may clear the residues that stop a reactant by itself. A window is where growth is self-limited, the metal's share of the deposit is within 9 at.% of the film's, the precursor doesn't go on depositing with its residues, and no foreign solid is named. One is named only if it's favoured at the end of every dose (in unlimited growth, of the precursor's), among the elements and the incomplete set of compounds, nearly all binary, that were calculated. The face also has to hold over one atom a nm² of each of its foreign elements, even if only in whole ligands, so a solid may be favoured within a window too. Of several, the one that gains most for each of its atoms is named, though another may be more stable. Where the cycles swing, and no solid passes that test in all of them, one that passes it in over half of them is named. All four functionals put every checked deposition from a halide, a carbonyl or RuO4 too far uphill, by about half of its enthalpy's mean size, so a lack of growth, or etching, may be false even where they agree.", "doubt": "The precursor's carbon has no sink in the model's main runs, so any that stays shuts the face, and limits the growth by assumption. A lack of deposition by the precursor alone, or a window's upper end, is therefore no sign that it's stable. In the other limit, if its carbon can also become graphite with no barrier, which may be too easy, the precursor alone still stops up to 650 °C in rev-vdW-DF2. Other residues, or fragments that don't reach bare C, can still shut the face, so that is no sign of stability either. Whether rev-vdW-DF2 has a window rests on which adsorbates are assumed to crowd each other.", "rev-vdW-DF2": {"outcomes": {"50 to 125 °C": "no growth of Ir, with solid C favoured", "150 °C": "no growth of Ir", "175 to 650 °C": "self-limited growth, with solid C favoured"}, "°C": [100, 150, 200, 250, 300, 350, 400], "Ir in a cycle": [0, 0.076, 0.76, 1.8, 2.0, 2.2, 2.3], "Ir from the precursor alone, with no sink for its carbon": [0, 0.011, 0, 0, 0, 0, 0], "Ir from the precursor alone, if its residues can form solids, and its carbon graphite, with no barrier": [0, 0.013, 0, 0, 0, 0, 0], "C left in broken ligands by its first dose": [6.0, 6.3, 6.9, 11, 12, 12, 11], "at_150_°C_where_the_cycles_give_no_growth": {"left_on_each_nm2": {"CO*": 7.7, "I*": 6.7}, "most_limiting_step": "CO* → CO(g), in the dose and purge of Ir(hfac)(CO)2. Its barrier on the bare face is 2.18 eV. Made ten times faster both ways, it raises the growth a few cycles later from 0.076 to 0.22, the most of 19 tried that pile up no residue. Over the last 20 of 200 more cycles the mean growth is 0.22 with that haste, and 0.076 without."}}, "r²SCAN+rVV10": {"outcomes": {"50 °C": "no growth of Ir", "75 to 125 °C": "no growth of Ir, with solid C favoured", "150 °C": "no growth of Ir", "175 to 650 °C": "self-limited growth"}, "°C": [100, 150, 200, 250, 300, 350, 400], "Ir in a cycle": [0, 0.039, 0.38, 2.2, 3.0, 3.2, 3.3], "Ir from the precursor alone, with no sink for its carbon": [0, 0, 0, 0, 0, 0, 0], "Ir from the precursor alone, if its residues can form solids, and its carbon graphite, with no barrier": [0, 0, 0.0057, 0, 0, 0, 0], "C left in broken ligands by its first dose": [6.8, 6.3, 6.6, 8.8, 12, 12, 12], "at_150_°C_where_the_cycles_give_no_growth": {"left_on_each_nm2": {"CO*": 9.1, "I*": 6.8, "H*": 0.61}, "most_limiting_step": "CO* → CO(g), in the dose and purge of HI. Its barrier on the bare face is 2.43 eV. Made ten times faster both ways, it raises the growth a few cycles later from 0.039 to 0.14, the most of 18 tried that pile up no residue. Over the last 20 of 200 more cycles the mean growth is 0.14 with that haste, and 0.039 without."}}, "optB88-vdW": {"outcomes": {"50 to 150 °C": "no growth of Ir, with solid C favoured", "175 to 550 °C": "self-limited growth, with solid C favoured", "575 to 650 °C": "self-limited growth"}, "°C": [100, 150, 200, 250, 300, 350, 400], "Ir in a cycle": [0, 0.1, 1.1, 1.9, 2.1, 2.2, 2.4], "Ir from the precursor alone, with no sink for its carbon": [0, 0.016, 0, 0, 0, 0, 0], "Ir from the precursor alone, if its residues can form solids, and its carbon graphite, with no barrier": [0, 0.018, 0, 0, 0, 0, 0], "C left in broken ligands by its first dose": [6.4, 6.5, 7.6, 12, 13, 13, 12], "at_150_°C_where_the_cycles_give_no_growth": {"left_on_each_nm2": {"CO*": 7.5, "I*": 6.7}, "most_limiting_step": "CO* → CO(g), in the dose and purge of Ir(hfac)(CO)2. Its barrier on the bare face is 2.13 eV. Made ten times faster both ways, it raises the growth a few cycles later from 0.1 to 0.33, the most of 17 tried that pile up no residue. Over the last 20 of 200 more cycles the mean growth is 0.33 with that haste, and 0.1 without."}}, "RPBE": {"outcomes": {"50 to 650 °C": "no growth of Ir"}, "°C": [100, 150, 200, 250, 300, 350, 400], "Ir in a cycle": [0, 0, 0, 0, 0, 0, 0], "Ir from the precursor alone, with no sink for its carbon": [0, 0, 0, 0, 0, 0, 0], "Ir from the precursor alone, if its residues can form solids, and its carbon graphite, with no barrier": [0, 0, 0, 0, 0, 0, 0], "C left in broken ligands by its first dose": [0, 0, 0, 0, 0, 0, 0], "at_400_°C_where_the_cycles_give_no_growth": {"left_on_each_nm2": {"C*": 0.2}}}, "rev-vdW-DF2, if every adsorbate crowds every other": {"50 to 150 °C": "no growth of Ir", "175 to 250 °C": "self-limited growth", "275 to 300 °C": "self-limited growth, with solid C favoured", "325 to 375 °C": "self-limited growth", "400 to 475 °C": "self-limited growth, with solid C favoured", "500 to 650 °C": "self-limited growth"}, "rev-vdW-DF2, if a metal atom can join or leave the film with one halogen, as at a kink": {"50 to 125 °C": "no growth of Ir, with solid C favoured", "150 °C": "no growth of Ir", "175 to 650 °C": "self-limited growth, with solid C favoured"}}, "one_simulated_cycle": {"about": "Cycle 23 of rev-vdW-DF2's simulation at 300 °C, on each nm². Only the largest amounts are given.", "doses": [{"dose": "Ir(hfac)(CO)2", "gases_given_off_less_taken_up": {"CO(g)": 4.0, "Ir(hfac)(CO)2(g)": -2.0, "H2(g)": 0.5, "CF3CHO(g)": 0.43}, "left_after_its_purge": {"I*": 3.9, "CC(CF3)O*": 3.5, "CH*": 0.79, "C*": 0.084}}, {"dose": "HI", "gases_given_off_less_taken_up": {"HI(g)": -190000, "I2(g)": 96000, "H2(g)": 96000, "CF3CHO(g)": 3.5, "I(g)": 1.1}, "left_after_its_purge": {"I*": 6.8, "C*": 2.9, "CH*": 1.6}}, {"dose": "H2", "gases_given_off_less_taken_up": {"H2(g)": -4.7, "HI(g)": 2.9, "CH4(g)": 2.0, "C2H4(g)": 0.0052}, "left_after_its_purge": {"I*": 3.9, "C*": 2.3, "CH*": 0.28}}]}, "simulated_window_up_to_400_°C": {"rev-vdW-DF2": "none", "r²SCAN+rVV10": "175 to 400 °C", "optB88-vdW": "none", "RPBE": "none", "agreement": "The functionals disagree on whether there is one.", "rev-vdW-DF2, if every adsorbate crowds every other": "175 to 250 and 325 to 375 °C", "rev-vdW-DF2, if a metal atom can join or leave the film with one halogen, as at a kink": "none", "what the precursor's own deposition leaves of each window if its carbon can also become graphite with no barrier": {"r²SCAN+rVV10": "175 to 400 °C"}, "self-limited growth, without the window's other conditions": {"rev-vdW-DF2": "175 to 400 °C", "r²SCAN+rVV10": "175 to 400 °C", "optB88-vdW": "175 to 400 °C", "RPBE": "none"}}}